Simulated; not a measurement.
{"fragment": "ScCp2Cl", "formula": "ScC10H10Cl", "covered_by": "CH3CH(CH2)CH3*, 7 in the cell, or 3.4 a nm²", "abbreviations": {"CH3CH(CH2)CH3": "isobutyl, C4H9", "Cp": "cyclopentadienyl, C5H5"}, "face": "Al₃Sc(111)", "about": "Part of a network of reactions for the thermal atomic layer deposition of Al3Sc on itself. The slab was cut from the crystal at rev-vdW-DF2's lattice (a = 4.094 Å), and is 7.3 Å thick, with its lowest 50% of atoms held and Al and Sc outermost. In rev-vdW-DF2 it had the lowest surface energy of 9 endings of 5 low-index faces that aren't polar, each in its smallest cell, at chemical potentials midway between those of the film's equilibria with its two neighbouring solids. In rev-vdW-DF2's tests of this slab with Cl, CO and an adatom, a finer k-mesh than the energies' moved an energy of adsorption by up to 0.03 eV (2.3%), a wider cell (where the site was the same) by 0.04 eV (2.8%), and more held layers by 0.11 eV (7.6%), where the percentages are of those energies' mean size.", "method": "Plane-wave PAW DFT in our DFT code. rev-vdW-DF2 made the structures and vibrations, from starts that learned potentials proposed, and r²SCAN+rVV10, optB88-vdW and RPBE are single points on those structures. optB88-vdW is close kin to rev-vdW-DF2, so their agreement shows little. RPBE has no dispersion, so it binds large fragments too weakly, to the slab and to each other. A star marks what is adsorbed. Energies are electronic, with no zero-point energy unless they say so. PET-MAD ran with D3 dispersion. The slab is Al84Sc28, with its lowest 56 atoms held, in a cell of 2.03 nm² by 30 Å, with a dipole correction. Its k-mesh is 2×2 shifted for structures and 2×2 shifted for energies, which are extrapolated from a Gaussian smearing of 0.2 eV. Each energy had a search for lower electronic states. rev-vdW-DF2's also tested for a magnet, and the other methods have spin only where it found one. In a bond or a structure the slab's atoms are marked (s) and the layer's (l), and z is from the slab's highest atom under the layer alone. Atoms count as bonded within 1.22 times the sum of their covalent radii plus 0.1 Å, and hollows of different stacking aren't told apart. Wavenumbers are with the slab held still, so by the reduced mass the stretch of a bond to one of its atoms is too low, by up to about half where that atom is much the lighter. The layer is held still too, so the stretch of a heavy atom's bond to one of its light atoms can be several times too low. The layer's copies are spectators, and whatever the equation names is added to them. Every structure has that same count, which stay whole on the slab but are arranged anew, and its energy is taken against the layer alone, as its own search arranged it, which needn't be the lowest way. What is added can squeeze the spectators into the rest of a small cell, which can cost more than on a wide face at this coverage. Only a metal atom that is added, bare or in a complex, may bond to spectators, and not if one of its ligands is their like. Any other bond to one counts as another species, and so as another step. Whether such a layer would form, or last at a process's temperature, isn't tested here.", "the_layer_alone_in_rev-vdW-DF2": {"copies_by_their_bonds": {"C to 1 Al and 1 Sc; H to 1 Sc": 7}}, "known_errors": ["Against 9 binding energies of H, O and small molecules on Ru, Rh and Ir, derived from measurements, the mean absolute error was 0.33 eV (29% of the mean size) in rev-vdW-DF2, 0.49 (43%) in r²SCAN+rVV10, 0.33 (29%) in optB88-vdW and 0.29 (25%) in RPBE. In rev-vdW-DF2, all of them were too strong. RPBE's error is mostly that of NH₃ and two alkanes, which it binds too weakly or not at all. In rev-vdW-DF2, 7 differences between them of over 0.2 eV (0.61 on average) were 25% off, and 100% had the right sign. So rev-vdW-DF2 missed our pass mark (0.2 eV and 25%, with differences under 50% off and 85% right in sign). Trends between faces are barely tested. No measured case had a halogen, a precursor or a large ligand, or was on Mo or a compound.", "In all 26 whole reactions that were checked against tabulated enthalpies (of metal halides, carbonyls and RuO₄), all four methods put the way from the gaseous precursor to the film too far uphill, by a mean 1.6 to 1.9 eV a molecule (47% to 57% of the mean size). Their spread doesn't show this error, and how it's shared among the steps is unknown.", "That check is of clean faces. Among spectators only two values were checked, water's binding among O on Ru and CO's barrier to burning among O on Rh (with 0.44 of a layer, against the measured 0.5), and the mean absolute error was 0.18 eV (20% of the mean size) in rev-vdW-DF2, 0.33 (37%) in r²SCAN+rVV10, 0.18 (21%) in optB88-vdW and 0.27 (30%) in RPBE. These are too few for a pass.", "A lower arrangement may exist. A fragment that is no step's reactant has seldom had such a start.", "Of 161 random states and tops on covered faces, a search twice as long from another seed found one lower by over 0.1 eV for 29 (18%), by 1.12 eV at most, and only a higher one for 25. It found one for 1 of the 2 that had none.", "In 14 random cases with no spin in the narrower cells, VASP's r²SCAN+rVV10 gave the saddles' heights over their two ends within 0.008 eV of this program's on average (1.0% of their mean size), and 0.04 eV at worst."], "search": "The learned potential PET-MAD relaxed 56 starts, and then 32 changes to the lowest. The starts brought the free molecule down onto the layer or into a hole in it, or took its poses from the clean face, so a lower form may lie behind a barrier. Another learned potential relaxed the lowest again. DFT relaxed 4 of the proposed structures.", "reaction": "ScCp2Cl(g) → ScCp2Cl*", "its_energy_eV": {"covered": {"rev-vdW-DF2": -0.52, "r²SCAN+rVV10": -0.58, "optB88-vdW": -0.79, "RPBE": 1.35, "range": "2.14 eV, 264% of their mean size (0.27 eV without RPBE)", "signs": "differ, but only by RPBE's"}, "clean": {"rev-vdW-DF2": -1.4, "r²SCAN+rVV10": -1.41, "optB88-vdW": -1.51, "RPBE": -0.16}}, "rise_from_the_clean_face_eV": {"rev-vdW-DF2": 0.88, "r²SCAN+rVV10": 0.83, "optB88-vdW": 0.72, "RPBE": 1.51, "range": "0.79 eV, 80% of their mean size (0.16 eV without RPBE)", "signs": "agree"}, "in_rev-vdW-DF2": {"bonded": "it lies clear of the slab; Sc to a spectator's H", "bonded_on_the_clean_face": "Cl to 1 Sc", "bonds_to_the_slab_Å": "none, and the nearest contact is 3.19 Å", "own_bonds_Å": {"Sc1–C2": 2.47, "Sc1–C4": 2.46, "C2–C4": 1.42, "Sc1–C6": 2.48, "C4–C6": 1.42, "Sc1–C8": 2.48, "C6–C8": 1.42, "Sc1–C10": 2.48, "C2–C10": 1.42, "C8–C10": 1.42, "Sc1–C12": 2.47, "Sc1–C14": 2.47, "C12–C14": 1.42, "Sc1–C16": 2.49, "C14–C16": 1.42, "Sc1–C18": 2.48, "C16–C18": 1.42, "Sc1–C20": 2.48, "C12–C20": 1.42, "C18–C20": 1.42, "Sc1–Cl22": 2.4}, "bader_charge_e": -0.05, "bader_charges_e": {"Sc1": 1.72, "C2": -0.14, "C4": -0.16, "C6": -0.14, "C8": -0.16, "C10": -0.13, "C12": -0.15, "C14": -0.15, "C16": -0.15, "C18": -0.16, "C20": -0.14, "Cl22": -0.7}, "work_function_eV": {"the_layer_alone": 3.69, "with_it": 3.4}, "wavenumbers_cm-1": "28 36 43 47 53 58 73 78 120 144 146 235 245 256 264 305 370 395 600 605 607 609 769 771 774 779 787 794 831 832 834 836 869 877 879 890 1002 1006 1007 1010 1047 1049 1053 1055 1122 1125 1245 1249 1352 1357 1358 1362 1424 1426 1428 1430 3092 3118 3120 3125 3127 3135 3138 3144 3148 3154", "to_the_nearest_spectators_Å": ["Sc1–H(l) 2.27", "C18–H(l) 2.69", "Cl22–H(l) 2.70"], "structure_Å": "Sc1 0.00 0.00 5.30; C2 0.89 -1.72 6.83; H3 1.92 -2.05 6.68; C4 0.48 -0.62 7.63; H5 1.12 0.01 8.23; C6 -0.94 -0.52 7.53; H7 -1.56 0.22 8.03; C8 -1.39 -1.54 6.66; H9 -2.42 -1.72 6.37; C10 -0.26 -2.28 6.23; H11 -0.26 -3.12 5.53; C12 1.01 2.21 4.87; H13 2.09 2.26 4.76; C14 0.29 2.33 6.09; H15 0.71 2.51 7.07; C16 -1.09 2.18 5.79; H17 -1.91 2.23 6.51; C18 -1.22 1.97 4.40; H19 -2.15 1.83 3.85; C20 0.08 1.99 3.83; H21 0.32 1.83 2.77; Cl22 1.33 -1.03 3.58; H(l) -1.67 -0.65 3.89; H(l) -2.49 4.27 3.82; H(l) 2.75 0.75 2.14"}, "notes": ["ScCp2Cl* is bound differently on the clean face (Cl to 1 Sc), so the two faces' values are of unlike states."], "run_times": ["a search for a fragment's layers with the learned potential PET-MAD (268 atoms): 8,080 s on 16 vCPUs (Intel Xeon).", "anneals by molecular dynamics, and relaxations with a learned potential, and not DFT (203 atoms): 149 s on one shared H100.", "relaxations with a learned potential, and not DFT, 2 runs (203 to 225 atoms): 2 to 4 s each on one shared H100.", "rev-vdW-DF2 relaxation of a slab in our DFT code, 8 runs (203 to 225 atoms): 196 to 1,376 s each on 16 vCPUs (AMD EPYC, Intel Xeon).", "rev-vdW-DF2 single point on a slab in our DFT code, with a search for lower electronic states, 4 runs (203 to 225 atoms): 59 to 529 s each on 16 vCPUs (AMD EPYC, Intel Xeon).", "a search for a fragment's poses with the learned potential PET-MAD (134 atoms): 1,449 s on 16 vCPUs (Intel Xeon).", "a search for a fragment's poses among spectators with the learned potential PET-MAD (225 atoms): 1,124 s on 16 vCPUs (AMD EPYC).", "r²SCAN+rVV10 single point on a slab in our DFT code, with a search for lower electronic states, 2 runs (203 to 225 atoms): 168 to 337 s each on 16 vCPUs (AMD EPYC, Intel Xeon).", "optB88-vdW single point on a slab in our DFT code, with a search for lower electronic states, 2 runs (203 to 225 atoms): 53 to 68 s each on 16 vCPUs (AMD EPYC, Intel Xeon).", "RPBE single point on a slab in our DFT code, with a search for lower electronic states, 2 runs (203 to 225 atoms): 72 to 74 s each on 16 vCPUs (AMD EPYC, Intel Xeon).", "rev-vdW-DF2 force constants of an adsorbate by finite differences in our DFT code, 4 runs (225 atoms): 1,373 to 3,533 s each on 16 vCPUs (Intel Xeon)."]}